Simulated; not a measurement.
{"formula": "Fr2NaAcF6", "space_group": "Fm-3m", "property": "spin–orbit splittings at the band edges", "method": {"name": "r²SCAN with spin–orbit coupling", "program": "dft", "known_error": "In our tests on 11 semiconductors with no atom heavier than tellurium, r²SCAN's split-off energies were typically 5% under the measured ones (in Carrier and Wei, arXiv:cond-mat/0403409), while its gaps are usually too narrow, and its spin splittings have had only one test against measurement (Sakano et al., arXiv:1205.3005)."}, "notes": ["The bands, and so the gap, were made self-consistent with spin–orbit coupling, with no atom moved.", "The crystal has an inversion, which with time reversal keeps every level twofold, so no band's spins are split.", "The remaining notes are on the crystal's structure and ground state.", "Nearly all the compounds of Fr from which the hull is built are copies of like elements' compounds, so a missing competing phase is likelier than usual.", "The gap of a halide in r²SCAN is typically 25 to 35% too narrow, by our tests.", "With spin–orbit coupling a gap in r²SCAN is usually too narrow, so it needn't be nearer the real one than the gap without."], "structure": {"cell": {"a": 9.458}, "sites": [["Fr", "8c", 0.25, 0.25, 0.25], ["Na", "4a", 0, 0, 0], ["Ac", "4b", 0.5, 0.5, 0.5], ["F", "24e", 0.246, 0, 0]], "relaxed_in": "r²SCAN", "starting_structure": "a guess, made by putting other elements into another crystal's structure, with its cell estimated from like compounds, by learned potentials and a fit to DFT's volumes"}, "values": {"r²SCAN_gap_without_the_coupling_eV": 6.65, "r²SCAN_gap_with_the_coupling_eV": 6.43, "valence_top_at": "L", "conduction_bottom_at": "Γ", "valence_spin_splitting_meV": 0, "valence_spin_splitting_coefficient_α_eV_Å": 0, "conduction_spin_splitting_meV": 0, "conduction_spin_splitting_coefficient_α_eV_Å": 0}, "ground_state": {"method": "r²SCAN", "program": "dft", "energy_above_hull_meV_per_atom": 36, "magnetic_order": "none"}, "notes_on_the_results": {"notes": ["Without the coupling, neither edge is a threefold level that lies clear of the other bands, so no split-off energy is given."]}, "run_times": {"this_property": ["r²SCAN+SOC single point with band energies (10 atoms, 4×4×4 k-mesh, with a search for the band edges over many further k-points): 62 s on 16 vCPUs (Intel Xeon)."]}}